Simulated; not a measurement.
{"property": "XPS core-level shifts at a defect", "host": "tetragonal SrTiO₃", "formula": "SrTiO3", "space_group": "I4/mcm", "defect": "Ir on a site of Ti", "symbol": "Ir_Ti(-1)", "charge": -1, "series": ["Core-level shifts of the host's atoms around a guest on a site of Ti in tetragonal SrTiO₃"], "method": "Every value is calculated by DFT, and not measured, in the plane-wave PAW program VASP 6.6.1. The cell has 130 sites, on a lattice from r²SCAN in our DFT code, with one mean-value k-point, a cutoff of 410 eV and the PAW files Ir, O, Sr_sv and Ti_sv. The start is the lowest state of this charge in an earlier search of many sites, shapes and spins, in r²SCAN and HSE06. Its relaxation is in the meta-GGA r²SCAN, as a closed shell. That state's bonds, charges and core levels are used to choose at most three atoms, within 5.5 Å of the defect. On that structure, r²SCAN, the screened hybrid HSE06 and the GGA PBEsol give each one's binding energy as the difference of two total energies (ΔSCF), without and with a whole core hole. Its electron leaves the cell, the valence electrons relax, and the atoms and the other core electrons are held. The hole has no spin, and there is no spin–orbit coupling. Such an energy holds a constant of the PAW file, so only its shift is given, from a reference in the same supercell. Our own code aligns each cell with the perfect one by its far atoms' core levels, and takes out the potential of a charged defect's images, as Kumagai and Oba's point charges (Phys. Rev. B 89, 195205) in the crystal's calculated static permittivity. Bader charges are from critic2, with the smooth valence density summed in the whole density's basins, so they can differ from all-electron ones. The warm-ups start from neutral atoms' density, which in a charged cell draws a harmless warning from VASP's mixer (BRMIX).", "definitions": "A positive shift is to a higher binding energy. It's that between two peaks of one sample, with one Fermi level, in the limit of few defects. A defect that moves the Fermi level also moves all the peaks together, which isn't counted. A charged defect's own potential is counted, with no screening by free carriers or by a nearby defect of the other sign. The initial-state part is from the Kohn–Sham core level in the ground state, and the screening part is the rest, which is negative where the electrons screen the hole better than at the reference. The final state is the one that an SCF with a closed shell reached, and there are no satellites, widths or intensities. Few atoms lie beside a dilute defect, so a shift doesn't show that its peak could be seen. A small v is a vacancy.", "lab_check": "This method missed its lab check, whose mark was a mean miss of 25%. On 36 shifts of a host's atom with one or two known bonds changed, r²SCAN's mean miss was 0.63 eV, or 56% of the measured shifts' mean size (59% in HSE06 and 52% in PBEsol). Of the 34 that were measured at 0.3 eV or more, it gave 33 the right sign and 1 almost no shift, but it gave the smaller shift of Si–H in silicon the wrong sign. All are lines of O, C, Si, Ge or As, so no metal's line was checked, and none was measured at a lone defect in a bulk crystal. They are of the same bond at a surface, at an interface or in a film, where its strain, screening and charge differ. Our shift was too large in 13 of the 14 where our defect was charged (mostly O–H), and too small in 15 of the 22 where it was neutral. On 6 shifts between two forms of a guest, mostly in heavily doped or implanted samples, r²SCAN's mean miss was 2.55 eV (89%), with every sign right. Most of that miss is from two shifts in SiO₂ between forms of opposite charge, which it made about 2.5 times too large.", "known_error": "In our tests in r²SCAN, a cell about twice as large moved 35 shifts at 16 charged defects by a mean 0.02 eV (1.5% of their mean size) and at most 0.08, and 12 shifts at 6 neutral ones by a mean 0.04 eV (6%) and at most 0.15, at a deep defect in silicon. A cutoff of 600 eV with harder PAW files for the light elements moved 20 shifts by a mean 0.01 eV (0.7%). Like atoms' core levels in the perfect cells differ by up to 0.04 eV, and mostly by under 0.01, so a shift of under 0.1 eV means little. Searching 47 defects again, with three times the random moves, found a state that was over 0.1 eV lower at 5 of their 154 stable charges (3%), all in oxides.", "notes": ["Ir's own line isn't given, as this defect is the reference for Ir's other forms in this crystal."], "lines": [{"line": "O 1s", "atom": "O3", "which": "the O whose bonds the defect changes most, or one of several such, which is on or near a site of its own, 2.0 Å from the nearest part of the defect", "neighbours_in_r²SCAN": "1 Ti at 1.88 Å, 1 Ir at 2.01 Å and 4 Sr at 2.68 to 2.85 Å", "Bader_charge_in_r²SCAN_e": -1.21, "against": "the line of O on the same kind of site in the perfect crystal", "shift_eV": {"r²SCAN": 0.47, "HSE06": 0.34, "PBEsol": 0.6}, "shift_from_the_mean_line_of_all_its_sites_eV": {"r²SCAN": 0.47, "HSE06": 0.34, "PBEsol": 0.6}, "agreement_between_methods": "The three methods agree on the sign. They span 0.26 eV, or 55% of their mean size.", "parts_in_r²SCAN_eV": {"initial_state": 0.53, "screening": -0.06}, "alignment_and_images_included_in_r²SCAN_eV": 0.02, "reference_sites_in_r²SCAN": [{"is_this_atom's": true, "share": 0.67, "neighbours": "2 Ti at 1.96 Å and 4 Sr at 2.67 to 2.85 Å", "Bader_charge_e": -1.31, "shift_from_the_mean_eV": 0.0}, {"share": 0.33, "neighbours": "2 Ti at 1.96 Å and 4 Sr at 2.76 Å", "Bader_charge_e": -1.31, "shift_from_the_mean_eV": 0.01}]}, {"line": "Ti 2p", "atom": "Ti17", "which": "of the Ti at and around the defect, the one with the largest initial-state shift, which is on or near a site of its own, 3.9 Å from the nearest part of the defect", "neighbours_in_r²SCAN": "6 O at 1.88 to 1.98 Å", "Bader_charge_in_r²SCAN_e": 2.27, "against": "the line of Ti in the perfect crystal", "shift_eV": {"r²SCAN": -0.5, "HSE06": -0.44, "PBEsol": -0.43}, "agreement_between_methods": "The three methods agree on the sign. They span 0.07 eV, or 15% of their mean size.", "parts_in_r²SCAN_eV": {"initial_state": -0.17, "screening": -0.33}, "alignment_and_images_included_in_r²SCAN_eV": 0.02, "reference_sites_in_r²SCAN": [{"neighbours": "6 O at 1.96 Å", "Bader_charge_e": 2.29}]}, {"line": "Sr 3d", "atom": "Sr8", "which": "of the Sr at and around the defect, the one with the largest initial-state shift, which is on or near a site of its own, 3.4 Å from the nearest part of the defect", "neighbours_in_r²SCAN": "12 O at 2.67 to 2.86 Å and 1 Ir at 3.38 Å", "Bader_charge_in_r²SCAN_e": 1.62, "against": "the line of Sr in the perfect crystal", "shift_eV": {"r²SCAN": 0.13, "HSE06": 0.1, "PBEsol": 0.15}, "agreement_between_methods": "The three methods don't settle the sign, as at least one is within 0.1 eV of zero. They span 0.05 eV, or 39% of their mean size.", "parts_in_r²SCAN_eV": {"initial_state": 0.15, "screening": -0.02}, "alignment_and_images_included_in_r²SCAN_eV": 0.02, "reference_sites_in_r²SCAN": [{"neighbours": "12 O at 2.67 to 2.85 Å", "Bader_charge_e": 1.63}]}], "structure_in_r²SCAN": {"shape": "One Ir lies on a 6-fold site of Ti, with 6 O at 2.01 Å.", "largest_force_eV_per_Å": 0.03, "triplet_above_the_closed_shell_at_this_structure_and_k_point_eV": 1.72, "nearest_and_most_shifted_atoms": {"columns": "atom, x, y and z (Å from the defect's middle), Bader charge (e), and initial-state shift (eV; O 1s, Sr 3d and Ti 2p) from its own site in the perfect crystal, or for one of the defect's own atoms from its reference", "rows": ["Ir1 0.000 0.000 0.000 +1.51 –", "O2 1.505 1.330 0.006 -1.21 +0.53", "O3 -1.504 -1.330 -0.007 -1.21 +0.53", "O4 1.329 -1.507 0.004 -1.21 +0.53", "O5 -1.328 1.507 -0.004 -1.21 +0.53", "O6 -0.008 -0.007 2.009 -1.21 +0.53", "O7 0.009 0.007 -2.009 -1.21 +0.52", "Sr8 -0.004 -2.760 1.957 +1.62 +0.15", "Sr9 0.004 2.761 -1.960 +1.62 +0.15", "Sr10 2.769 -0.002 1.957 +1.62 +0.14", "Sr11 -2.767 0.013 1.961 +1.62 +0.14", "Sr12 -2.767 0.005 -1.961 +1.62 +0.14", "Sr13 0.005 2.766 1.964 +1.62 +0.15", "Sr14 -0.006 -2.763 -1.969 +1.62 +0.15", "Sr15 2.767 -0.009 -1.965 +1.62 +0.14", "Ti16 2.740 -2.748 -0.012 +2.27 -0.17", "Ti17 -2.758 -2.732 -0.005 +2.27 -0.17", "Ti18 2.757 2.734 -0.002 +2.27 -0.17"]}, "primitive_cell_Å": ["-5.5178 0.0000 0.0000", "0.0000 -5.5178 0.0000", "2.7589 2.7589 3.9129"], "supercell_matrix": [[-2, 1, 0], [-1, -1, 1], [2, 1, 3]], "nearest_image_Å": 12.3}, "run_times": ["r²SCAN relaxation in VASP, with core levels and a triplet's single point (130 atoms): 870 s on 16 vCPUs (AMD EPYC).", "r²SCAN relaxation of the perfect cell in VASP, with core levels and Bader charges (130 atoms): 259 s on 16 vCPUs (AMD EPYC).", "r²SCAN single point in VASP, and its Bader charges in critic2, 2 runs (130 atoms): 336 to 340 s each on 16 vCPUs (AMD EPYC).", "r²SCAN single points without a core hole and with each, in VASP, from a semilocal warm-up, 4 runs (130 atoms): 279 to 1,620 s each on 16 vCPUs (AMD EPYC).", "HSE06 single point without a core hole, in VASP, from a semilocal warm-up, 2 runs (130 atoms): 1,361 to 1,494 s each on 16 vCPUs (AMD EPYC, Intel Xeon).", "HSE06 single point with a core hole, in VASP, from a semilocal warm-up, 7 runs (130 atoms): 908 to 8,828 s each on 16 vCPUs (AMD EPYC).", "PBEsol single points without a core hole and with each, in VASP, from a semilocal warm-up, 4 runs (130 atoms): 173 to 829 s each on 16 vCPUs (AMD EPYC).", "PBEsol single point without a core hole, in VASP, from a semilocal warm-up (130 atoms): 203 s on 16 vCPUs (AMD EPYC)."]}